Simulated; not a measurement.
{"formula": "Y2Te3", "space_group": "R-3", "property": "effective masses", "method": {"name": "r²SCAN+rVV10 without spin–orbit coupling or phonons, as the bare bands' conductivity masses, averaged over each edge's carriers at 300 K", "program": "The DFT code and BoltzTraP2 26.3.1", "known_error": "In our tests against HSE06 with spin–orbit coupling, r²SCAN's mean masses were 8% off for the electrons of 12 semiconductors and 13% off for the holes of nine, which were mostly too light."}, "notes": ["A carrier's mass is the harmonic mean over directions.", "The distance to the next band is the least at one k-point, among the states within 0.1 eV of the edge.", "Spin–orbit coupling on its heavy atoms can change the masses markedly.", "Spin–orbit coupling splits a degenerate valence top, and can make the holes' density-of-states mass lighter.", "Coordinates of k are in the reciprocal axes of the conventional cell.", "The remaining notes are on the crystal's structure and ground state.", "The gap in r²SCAN+rVV10 is typically 20 to 30% too narrow, by our tests.", "With spin–orbit coupling a gap in r²SCAN+rVV10 is usually too narrow, so it needn't be nearer the real one than the gap without."], "caution": "The crystal's structure or ground state is in some doubt; see the notes after the results.", "values": {"electron_mass_mₑ": 0.87, "electron_masses_by_direction_mₑ": {"in the ab plane": 0.64, "along c": 2.8}, "electron_density_of_states_mass_mₑ": 4.4, "effective_density_of_conduction_states_at_300_K_per_cm3": 2.3e+20, "conduction_bottom_at": "zone-boundary point k = (0, 0.5, 1)", "distance_to_the_next_conduction_band_eV": 0.29, "hole_mass_mₑ": 0.44, "hole_masses_by_direction_mₑ": {"in the ab plane": 0.34, "along c": 1.1}, "hole_density_of_states_mass_mₑ": 0.78, "effective_density_of_valence_states_at_300_K_per_cm3": 1.7e+19, "valence_top_at": "Γ", "distance_to_the_next_valence_band_eV": 0.0}, "structure": {"cell": {"a": 7.543, "c": 21.632}, "sites": [["Y", "3a", 0, 0, 0], ["Y", "3b", 0, 0, 0.5], ["Y", "6c", 0, 0, 0.1758], ["Te", "18f", 0.0048, 0.3471, 0.7513]], "relaxed_in": "r²SCAN+rVV10", "starting_structure": "a calculated one from the Open Quantum Materials Database"}, "ground_state": {"method": "r²SCAN+rVV10", "program": "dft", "energy_above_hull_meV_per_atom": 24, "magnetic_order": "none"}, "notes_on_the_results": {"notes": ["Two bands meet at the valence top, to within 5 meV.", "The remaining notes are on the crystal's structure and ground state.", "The crystal lies 24 meV per atom above another structure of this formula, one from the Materials Project in space group Fddd."]}, "run_times": {"this_property": ["r²SCAN+rVV10 single point with band energies (10 atoms, 3×3×3 k-mesh, bands at 35 k-points): 14 s on 4 vCPUs (AMD EPYC).", "r²SCAN+rVV10 single point with band energies, 5 runs (10 atoms, 3×3×3 k-mesh): from 12 s (bands at 262 k-points) to 17 s (bands at 320 k-points) on 16 vCPUs, summing to 75 s.", "BoltzTraP2, band interpolation and Boltzmann transport (10 atoms, 5 bands, 772 irreducible k-points): 32 s on 4 vCPUs (AMD EPYC).", "Together these used 23 vCPU-minutes."]}}